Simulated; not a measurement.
{"formula": "MgCuP", "space_group": "Pnma", "property": "surface energy and band edges", "of": {"face": "(2 1 0)", "termination": "P, with Mg at 0.17 Å beneath it as cut"}, "method": {"name": "r²SCAN on a slab, with HSE06 for the band edges that are marked so", "program": "dft", "known_error": "In our tests on ten faces, ionisation energies were on average 0.4 eV off in HSE06 and 0.8 in r²SCAN, and up to 1.1 and 1.7 too low (MgO), and seven faces' affinities 0.3 and 0.4 eV off on average, and up to 0.9 and 1.2; the surface energy is untested."}, "notes": ["The slab is bare and stoichiometric. A learned potential (PET-OMat) chose its cut and starting positions, from which r²SCAN relaxed it, with its middle held. A reconstruction may have been missed."], "caution": "The crystal's structure or ground state is in some doubt; see the notes after the results.", "values": {"surface_energy_J_per_m2": 0.75, "ionisation_energy_eV": 4.02, "electron_affinity_eV": 3.81, "ionisation_energy_hse06_eV": 4.26, "electron_affinity_hse06_eV": 3.77, "gap_at_face_eV": 0.21, "tensile_surface_stress_averaged_over_directions_N_per_m": 1.4, "outer_atoms_move_out_from_slab_middle_A": {"P": 0.03}}, "structure": {"cell": {"a": 6.494, "b": 3.824, "c": 7.089}, "sites": [["Mg", "4c", 0.0311, 0.25, 0.1802], ["Cu", "4c", 0.1253, 0.25, 0.5615], ["P", "4c", 0.2537, 0.25, 0.8785]], "relaxed_in": "r²SCAN", "starting_structure": "a calculated one from the Materials Project", "slab": {"atoms": 96, "thickness_A": 19.8, "surface_cell": {"a": 7.09, "b": 10.03, "gamma": 90.0}}}, "ground_state": {"method": "r²SCAN", "program": "dft", "energy_above_hull_meV_per_atom": 0, "magnetic_order": "none"}, "notes_on_the_results": {"notes": ["The cut breaks 11.2 Cu–P (2.44 to 2.45 Å) and 11.2 Mg–P (2.69 to 2.75 Å) bonds per nm², besides 11.2 Mg–Cu (2.84 to 3.06 Å) and 2.8 Cu–Cu (2.66 Å) contacts, for the two new faces together.", "The remaining notes are on the crystal's structure and ground state.", "In r²SCAN, a gap as narrow as this crystal's is often half the real one, or less."]}, "run_times": {"this_property": ["The learned potential PET-OMat, first guess at the structure, which DFT may not use (12 atoms): 9 s on 4 vCPUs (Intel Xeon).", "The learned potential PET-OMat, screening and relaxations of candidate slabs, 3 runs (at most 128 atoms): from 40 s (1 face) to 4.7 min (13 faces) on 16 vCPUs, summing to 6.3 min.", "r²SCAN relaxation in a fixed cell, 7 runs (cell with vacuum): from 14 s (24 atoms, 24 k-points, 4 steps) to 73 s (96 atoms, 12 k-points, 3 steps) on 16 vCPUs (AMD EPYC), summing to 3.9 min.", "r²SCAN single point, 7 runs: from 15 s (12 atoms, 1,200 k-points) to 53 s (96 atoms, 12 k-points, cell with vacuum) on 16 vCPUs (AMD EPYC), summing to 3.4 min.", "r²SCAN single point, 5 runs: from 13 s (12 atoms, 200 k-points) to 37 s (24 atoms, 40 k-points, cell with vacuum) on 4 vCPUs (AMD EPYC), summing to 98 s.", "r²SCAN single point with band energies, 3 runs (cell with vacuum): from 52 s (36 atoms, 120 k-points, bands at 26 k-points) to 1.7 min (96 atoms, 12 k-points, bands at 14 k-points) on 16 vCPUs (AMD EPYC), summing to 3.5 min.", "r²SCAN single point with band energies (12 atoms, 108 k-points, bands at 1 k-point): 9 s on 4 vCPUs (AMD EPYC).", "HSE06 single point with band energies (12 atoms, 108 k-points, bands at 3 k-points): 29 s on 16 vCPUs (AMD EPYC).", "HSE06 single point, 3 runs (cell with vacuum): from 44 s (24 atoms, 15 k-points) to 2.9 min (60 atoms, 6 k-points) on 16 vCPUs (AMD EPYC), summing to 4.6 min.", "Together these used 6.0 vCPU-hours.", "These runs were for 3 cuts of its faces together."]}}